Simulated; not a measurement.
{"formula": "YBO2Se", "space_group": "Cmc2_1", "property": "point defect", "of": {"defect": "Se on O's site", "site": ["O", "4a", 0, 0.116, 0.5155]}, "method": {"name": "HSE06 supercell at one k-point, with the atoms held where r²SCAN left them after a search in PBEsol, and corrected for its size", "program": "VASP 6.6.1, with our DFT code for the band gap and the permittivities, and pydefect 0.10.1 for the correction", "known_error": "This sort of defect wasn't checked systematically, but donors' levels deeper than 0.1 eV were 0.3 eV from measured ones on average, and anion vacancies' 0.5 eV; it binds localised holes less deeply than our study in r²SCAN, by up to 2 eV in the widest gaps."}, "notes": ["An electron that might trap itself beside it wasn't sought.", "The remaining notes are on the crystal's structure and ground state.", "The gap in r²SCAN is typically 20 to 30% too narrow, by our tests."], "caution": "Some of these results are doubtful; see the notes after them.", "structure": {"cell": {"a": 5.635, "b": 16.49, "c": 4.18}, "sites": [["Y", "4a", 0, 0.1805, 0], ["B", "4a", 0, 0.0403, 0.4118], ["O", "4a", 0, 0.0315, 0.0808], ["O", "4a", 0, 0.116, 0.5155], ["Se", "4a", 0, 0.31, 0.5076]], "relaxed_in": "r²SCAN", "starting_structure": "a calculated one from the Open Quantum Materials Database"}, "values": {"stable_charges": null, "transition_levels": null}, "ground_state": {"method": "r²SCAN", "program": "our DFT code", "energy_above_hull_meV_per_atom": 0, "magnetic_order": "none"}, "notes_on_the_results": {"notes": ["Charges from +2 to −2 were calculated, in a supercell of 50 atoms whose images lie 9.7 Å apart. There, at one mean-value k-point, away from Γ, VASP relaxed 20 defect structures with PBEsol, and then, with r²SCAN, the best at each charge that the defect held. A relaxation stops, often at its first step in the second functional, once it is predicted to gain under 4 meV more in the first or 8 meV in the second, and that gain is counted. One that runs out of steps may have up to 50 meV left. The size correction (after Kumagai and Oba) uses a static permittivity of 6.2 to 11.4 by axis. Of two sites it is on the one that is lowest at a charge of 0, by 0.16 eV in PBEsol. Its other charges were started only there, and on another site its levels may differ.", "VASP then ran HSE06 on five of the defect's structures and on the perfect cell, with the atoms held. Those are the states that were stable in r²SCAN or might become so, and the hybrid hasn't tested any other charge. The valence-band top is the perfect cell's highest level, moved by r²SCAN's step from its k-point to the true top, and the gap of 3.3 eV is HSE06's by our DFT code.", "Its levels in HSE06 aren't settled, since the study in r²SCAN, with self-interaction taken out, traps a hole on it, and the hybrid binds it less than that study does, and by under 0.6 eV if at all, on a structure from that study.", "Counting from the valence-band top, the study from r²SCAN's energies, in the same gap, has (+2/+1) unsettled at 0.06 eV; (+1/0) at 0.70 eV; (0/−1) at 3.05 eV. That study's energy at a charge of +1 isn't plain r²SCAN's, whose self-interaction tends to spread a carrier. The trapped hole's energy is taken from its orbital, as calculated in the same structure without that carrier.", "These further numbers aren't settled. By HSE06's own states, at +2, +1, 0 and −1, the metastable (+1/0) lies 0.20 eV above the valence-band top, (+2/0) lies 0.46 eV above the valence-band top and (0/−1) lies 0.08 eV below the conduction-band bottom."]}, "run_times": {"this_property": ["Our DFT code, r²SCAN single point (10 atoms, 48 k-points): 8 s on 4 vCPUs (AMD EPYC).", "Our DFT code, HSE06 single point with band energies (10 atoms, 48 k-points, bands at 2 k-points): 8.1 min on 16 vCPUs (AMD EPYC).", "Our DFT code, r²SCAN single point with band energies (10 atoms, 105 k-points, bands at 4 k-points): 11 s on 4 vCPUs (AMD EPYC).", "Our DFT code, r²SCAN DFPT Γ-point phonons, permittivity and Born charges with their ground state (10 atoms, 48 k-points, further k-points of its own for the field's response): 30 s on 16 vCPUs (AMD EPYC).", "pydefect, finite-size charge corrections, 31 runs: 2 to 9 s each on 4 vCPUs, summing to 98 s.", "Its runs, timed or not, include those on the perfect crystal, and the semilocal search for the defect's structures."]}}